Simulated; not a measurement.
{"material": "amorphous SiO₂/largely crystalline HfO₂ with an oxide layer of 75% Ta and 25% Ga", "family": "dipole layers between amorphous silica and largely crystalline hafnia", "design": {"dopant": "Ga", "codopant": "Ta", "share": 75}, "added_cations_1e14_per_cm2": {"Ga": 1.81, "Ta": 5.44}, "method": "Learned potentials made this structure. NEP89 quenched the two films, and PET-MAD relaxed them, and then, with every mass set to 25 u, melted the middle of the stack at 5000 K, held it at 3200 K for 4.5 ps, cooled it to 1400 K in 9 ps and then to 100 K, and relaxed it. r²SCAN at 500 eV (PAW, Γ point, dipole correction) then relaxed it for up to 12 steps, towards 0.12 eV/Å. Atoms tagged 0 stayed where the potentials put them, and those tagged 2 moved as one body. The undoped stacks' and crystalline oxides' values were calculated beforehand in the DFT code, with the same PAW files. A threshold shift is the vacuum step of a blank, which is the same stack with a layer of HfO₂, less this stack's.", "check_against_measurements": "This method missed its check: for six elements, differences between mean shifts were 0.32 V off, where 0.25 was allowed and predicting no change gives 0.44. That supports a large change's direction, and not its size. The other quantities are unchecked. No measured shift was compared for Ga.", "limits": "There is no silicon channel, gate metal or fixed charge, and the layer was put at the interface by hand. The potentials have no explicit long-range electrostatics. PET-MAD's energies favour large dipoles more than r²SCAN's do, so it probably exaggerates differences between layers. The slab's free faces can set its gap. The melt's height is fixed by an assumed volume for each oxide, which the added thickness mostly repeats.", "note": "This is one small glass. Its step scatters from glass to glass by 0.6 to 1.2 V, depending on the layer, so only the mean of many is a prediction. A state's shares are as the DFT code divides it among the atoms, and another division would give other shares.", "zero_of_the_shifts": "The blank only adds HfO₂ to HfO₂, which should shift nothing, yet its vacuum step lies 0.26 ± 0.05 V from that of the stack with no layer, for an unknown cause. So the zero of these shifts is unsure by about that much, and those from the blank were mostly more negative than the measured ones. This layer's mean shift is negative from the blank and positive from the stack with no layer, so the calculation doesn't show which way it moves a threshold.", "threshold_shift_of_all_cells_V": {"mean": -0.124, "standard_error": 0.075, "cells": 127, "mean_from_the_stack_with_no_layer": 0.145}, "r2SCAN": {"vacuum_step_hafnia_less_silica_eV": -1.839, "slab_gap_eV": 3.595, "highest_filled_state_shares": {"O": 0.91, "Si": 0.01, "Hf": 0.04, "Ta": 0.03, "Ga": 0.0}, "lowest_empty_state_shares": {"O": 0.37, "Si": 0.0, "Hf": 0.15, "Ta": 0.48, "Ga": 0.01}, "threshold_shift_V": 0.25, "largest_force_left_eV_per_angstrom": 0.094, "dopants": {"Ga": {"effective_coordination_number": 3.89, "oxygen_bond_angstrom": 1.846, "share_of_its_oxygens_on_Si": 0.25, "share_of_its_oxygens_on_Hf": 0.38}, "Ta": {"effective_coordination_number": 5.45, "oxygen_bond_angstrom": 1.963, "share_of_its_oxygens_on_Si": 0.2, "share_of_its_oxygens_on_Hf": 0.67}}, "Si_O_Si_bridges": 45, "oxygens_on_one_Si": 7, "O_O_bonds": 0}, "structure_from_the_learned_potentials": {"cell_angstrom": [10.5, 10.5, 29.0], "elements": "O Si O O Si O O O O O O O Si Si O O Si Si O O Si O O O O O O Si Si O Si Si O Si Si Si O Si O O O Si Si O O O O O Si Si O O Si Si O O O O O O Si O O O O Si O O O O Si O O O O Hf O O Hf O O O O O O O Hf O O O O O O Hf O O O O Hf O O O Hf Hf O O Hf Hf O O O O O O O O Hf O Hf O Hf Hf O Hf O Hf O Hf O Hf Hf O Hf O O Hf O Hf Hf O O Hf O Hf O Ta Ta Ta O O O O Ga O O O O O Ga O O Ta O Ta O O Ta O O O", "tags": "11101010001001110000010010011111101100010101111100010010000101001011001012222211221111222121212211221211112221111112122212222121211121212221121111111111111111111111111111", "positions_angstrom": [[2.197, 6.689, 9.173], [1.601, 7.952, 13.267], [0.686, 2.362, 11.418], [10.174, 3.996, 5.028], [7.467, 0.972, 10.903], [6.128, 1.006, 5.506], [5.902, 1.447, 10.225], [4.032, 7.667, 8.129], [0.287, 7.834, 7.344], [8.171, 8.088, 7.693], [6.54, 0.49, 19.562], [9.475, 1.37, 5.419], [5.433, 10.312, 6.4], [2.982, 5.177, 9.239], [9.948, 8.628, 9.685], [8.644, 1.893, 11.666], [9.619, 8.668, 8.093], [2.504, 10.096, 6.661], [2.319, 4.42, 5.406], [2.261, 8.677, 5.859], [0.765, 8.012, 5.799], [5.624, 8.294, 11.774], [1.303, 0.606, 6.288], [10.314, 9.224, 5.188], [8.471, 7.999, 11.813], [5.412, 8.695, 6.082], [7.575, 3.194, 5.33], [1.191, 5.036, 13.202], [4.097, 8.877, 11.768], [4.027, 5.409, 10.555], [7.068, 8.303, 10.993], [10.085, 1.408, 12.148], [9.988, 4.011, 9.619], [4.936, 7.294, 6.825], [4.145, 4.796, 12.11], [0.653, 3.83, 10.689], [6.409, 2.52, 7.632], [6.594, 1.3, 8.693], [6.242, 6.45, 7.272], [2.014, 4.035, 9.85], [8.523, 5.543, 8.252], [9.834, 8.774, 11.308], [10.264, 0.127, 6.072], [8.068, 1.285, 9.333], [0.413, 4.998, 11.785], [3.076, 7.986, 12.621], [5.633, 2.282, 17.604], [6.971, 7.213, 9.77], [9.132, 2.937, 5.736], [0.816, 5.0, 5.66], [6.099, 10.469, 7.883], [10.097, 10.319, 11.789], [6.217, 2.586, 6.007], [9.75, 4.507, 8.125], [1.217, 6.499, 13.888], [9.269, 3.171, 7.34], [0.504, 5.069, 7.258], [4.152, 6.164, 5.948], [0.719, 6.55, 5.096], [3.42, 8.857, 10.326], [3.755, 4.588, 6.179], [2.704, 4.581, 12.841], [2.544, 9.824, 8.254], [3.454, 4.271, 7.743], [0.585, 8.073, 12.019], [7.463, 6.754, 8.265], [7.403, 9.832, 10.618], [6.689, 0.915, 12.488], [3.888, 0.28, 6.259], [4.923, 3.544, 5.68], [2.849, 8.272, 8.971], [9.679, 10.195, 7.535], [2.181, 2.658, 15.561], [2.672, 2.372, 21.952], [10.447, 2.364, 22.147], [4.077, 7.614, 22.442], [2.705, 0.615, 23.903], [7.956, 0.616, 23.904], [10.282, 0.722, 18.452], [3.304, 2.928, 18.058], [10.44, 5.861, 22.151], [7.95, 4.115, 23.918], [0.74, 2.59, 17.878], [4.598, 4.555, 16.208], [3.851, 4.0, 20.33], [4.703, 7.353, 16.911], [9.324, 4.111, 22.443], [2.701, 4.113, 23.913], [0.266, 0.609, 23.962], [4.756, 2.012, 14.254], [2.664, 5.858, 21.955], [9.082, 4.15, 20.348], [7.914, 5.858, 21.957], [7.59, 5.798, 19.883], [7.923, 2.374, 21.957], [10.447, 9.359, 22.144], [3.631, 5.893, 18.64], [3.932, 9.192, 18.338], [1.414, 2.363, 23.535], [7.953, 7.612, 23.908], [8.99, 7.516, 20.076], [5.512, 7.618, 23.972], [4.097, 2.433, 16.112], [5.506, 0.202, 17.748], [4.021, 10.439, 12.26], [9.028, 0.501, 20.269], [4.077, 4.115, 22.442], [6.665, 2.367, 23.539], [5.193, 9.363, 22.151], [3.725, 0.694, 20.243], [1.277, 7.787, 19.868], [6.432, 7.584, 20.237], [3.758, 7.7, 20.35], [6.533, 8.77, 18.112], [10.42, 0.891, 16.235], [0.262, 7.612, 23.967], [3.172, 8.584, 16.241], [5.516, 0.615, 23.965], [9.328, 7.61, 22.44], [5.51, 4.115, 23.971], [7.799, 9.214, 19.782], [4.082, 0.617, 22.439], [2.701, 7.612, 23.91], [6.66, 5.864, 23.543], [5.198, 2.368, 22.15], [2.497, 2.412, 19.812], [5.19, 5.866, 22.156], [0.119, 7.859, 18.105], [2.671, 9.362, 21.954], [2.129, 5.931, 19.91], [7.556, 2.188, 19.909], [8.868, 2.366, 18.458], [1.413, 9.359, 23.535], [9.876, 4.155, 16.502], [7.923, 9.362, 21.955], [2.462, 9.574, 19.81], [0.259, 4.11, 23.969], [9.334, 0.611, 22.437], [6.663, 9.364, 23.537], [1.608, 7.624, 16.816], [0.523, 5.805, 18.493], [1.409, 5.859, 23.539], [9.072, 9.491, 18.097], [4.9, 4.177, 18.528], [1.186, 0.841, 19.941], [7.738, 8.818, 16.163], [10.155, 4.06, 18.656], [5.265, 6.117, 15.175], [10.415, 1.406, 13.799], [4.725, 3.301, 11.833], [7.033, 5.33, 15.465], [1.159, 9.691, 18.163], [10.488, 10.254, 14.74], [3.796, 7.38, 14.828], [3.946, 0.356, 16.412], [1.474, 9.16, 14.413], [8.532, 5.16, 18.235], [6.864, 0.006, 16.344], [8.515, 5.528, 16.417], [5.036, 5.512, 13.318], [6.111, 5.894, 18.435], [0.387, 2.729, 15.605], [8.961, 9.324, 14.86], [5.007, 7.47, 18.835], [9.003, 7.298, 16.766], [6.55, 7.805, 15.221], [4.997, 1.554, 12.499], [6.489, 3.89, 19.86], [0.412, 3.993, 14.158], [1.185, 4.028, 20.013]]}, "structure_after_r2SCAN": {"cell_angstrom": [10.5, 10.5, 29.0], "elements": "O Si O O Si O O O O O O O Si Si O O Si Si O O Si O O O O O O Si Si O Si Si O Si Si Si O Si O O O Si Si O O O O O Si Si O O Si Si O O O O O O Si O O O O Si O O O O Si O O O O Hf O O Hf O O O O O O O Hf O O O O O O Hf O O O O Hf O O O Hf Hf O O Hf Hf O O O O O O O O Hf O Hf O Hf Hf O Hf O Hf O Hf O Hf Hf O Hf O O Hf O Hf Hf O O Hf O Hf O Ta Ta Ta O O O O Ga O O O O O Ga O O Ta O Ta O O Ta O O O", "tags": "11101010001001110000010010011111101100010101111100010010000101001011001012222211221111222121212211221211112221111112122212222121211121212221121111111111111111111111111111", "positions_angstrom": [[2.209, 6.655, 9.174], [1.646, 7.629, 13.14], [0.727, 2.152, 11.271], [10.174, 3.996, 5.028], [7.524, 0.804, 10.866], [6.128, 1.006, 5.506], [5.903, 1.282, 10.214], [4.032, 7.667, 8.129], [0.287, 7.834, 7.344], [8.171, 8.088, 7.693], [6.574, -0.098, 19.333], [9.475, 1.37, 5.419], [5.433, 10.312, 6.4], [2.974, 5.128, 9.207], [9.977, 8.51, 9.662], [8.713, 1.658, 11.675], [9.619, 8.668, 8.093], [2.504, 10.096, 6.661], [2.319, 4.42, 5.406], [2.261, 8.677, 5.859], [0.765, 8.012, 5.799], [5.647, 8.221, 11.736], [1.303, 0.606, 6.288], [10.314, 9.224, 5.188], [8.467, 7.872, 11.792], [5.412, 8.695, 6.082], [7.575, 3.194, 5.33], [1.285, 4.744, 13.176], [4.095, 8.714, 11.73], [4.077, 5.287, 10.464], [7.085, 8.209, 10.966], [10.181, 1.186, 12.051], [9.98, 3.963, 9.606], [4.936, 7.294, 6.825], [4.196, 4.554, 11.95], [0.658, 3.671, 10.634], [6.409, 2.52, 7.632], [6.594, 1.3, 8.693], [6.242, 6.45, 7.272], [2.006, 3.979, 9.815], [8.523, 5.543, 8.252], [9.858, 8.565, 11.274], [10.264, 0.127, 6.072], [8.068, 1.281, 9.327], [0.39, 4.717, 11.834], [3.089, 7.686, 12.436], [5.737, 1.734, 17.415], [6.95, 7.125, 9.763], [9.132, 2.937, 5.736], [0.816, 5.0, 5.66], [6.099, 10.469, 7.883], [10.219, 10.091, 11.75], [6.217, 2.586, 6.007], [9.75, 4.507, 8.125], [1.286, 6.215, 13.835], [9.269, 3.171, 7.34], [0.504, 5.069, 7.258], [4.152, 6.164, 5.948], [0.719, 6.55, 5.096], [3.433, 8.858, 10.29], [3.755, 4.588, 6.179], [2.781, 4.373, 12.724], [2.544, 9.824, 8.254], [3.454, 4.271, 7.743], [0.564, 7.773, 11.961], [7.463, 6.754, 8.265], [7.498, 9.693, 10.487], [6.723, 0.648, 12.397], [3.888, 0.28, 6.259], [4.923, 3.544, 5.68], [2.836, 8.254, 8.954], [9.679, 10.195, 7.535], [2.3, 2.002, 15.376], [2.637, 1.79, 21.702], [10.411, 1.782, 21.897], [4.041, 7.032, 22.192], [2.669, 0.033, 23.653], [7.921, 0.034, 23.653], [10.314, 0.156, 18.218], [3.381, 2.356, 17.831], [10.405, 5.279, 21.901], [7.915, 3.533, 23.668], [0.818, 2.058, 17.688], [4.672, 4.057, 16.029], [3.828, 3.454, 20.087], [4.769, 6.798, 16.677], [9.288, 3.529, 22.192], [2.665, 3.531, 23.662], [0.23, 0.027, 23.712], [4.916, 1.841, 14.051], [2.629, 5.276, 21.705], [9.075, 3.581, 20.106], [7.878, 5.276, 21.707], [7.603, 5.25, 19.646], [7.888, 1.792, 21.706], [10.412, 8.777, 21.893], [3.674, 5.35, 18.405], [4.014, 8.667, 18.095], [1.379, 1.781, 23.284], [7.918, 7.03, 23.658], [8.987, 6.935, 19.882], [5.477, 7.036, 23.722], [4.216, 1.925, 15.896], [5.634, -0.347, 17.485], [3.98, 10.238, 12.32], [9.04, -0.081, 20.013], [4.041, 3.533, 22.192], [6.63, 1.785, 23.289], [5.158, 8.781, 21.9], [3.724, 0.136, 20.009], [1.306, 7.231, 19.58], [6.43, 7.047, 20.004], [3.76, 7.146, 20.097], [6.619, 8.194, 17.849], [10.438, 0.406, 16.058], [0.227, 7.03, 23.717], [3.288, 8.116, 15.99], [5.481, 0.033, 23.714], [9.293, 7.028, 22.189], [5.474, 3.533, 23.721], [7.844, 8.635, 19.531], [4.047, 0.035, 22.188], [2.666, 7.03, 23.659], [6.625, 5.282, 23.292], [5.162, 1.786, 21.899], [2.497, 1.853, 19.55], [5.154, 5.284, 21.906], [0.257, 7.29, 17.775], [2.636, 8.78, 21.704], [2.16, 5.362, 19.652], [7.56, 1.626, 19.644], [8.923, 1.811, 18.241], [1.378, 8.777, 23.284], [9.891, 3.588, 16.34], [7.888, 8.78, 21.705], [2.495, 9.019, 19.544], [0.224, 3.528, 23.718], [9.298, 0.029, 22.187], [6.628, 8.782, 23.286], [1.765, 7.067, 16.56], [0.599, 5.238, 18.221], [1.374, 5.277, 23.288], [9.149, 8.902, 17.837], [4.936, 3.634, 18.312], [1.199, 0.265, 19.704], [7.902, 8.313, 15.943], [10.178, 3.515, 18.446], [5.37, 5.651, 15.01], [10.529, 1.116, 13.699], [4.653, 3.042, 11.602], [7.103, 4.814, 15.248], [1.241, 9.162, 17.876], [10.554, 9.864, 14.528], [3.964, 7.009, 14.562], [4.127, -0.18, 16.109], [1.584, 8.831, 14.288], [8.573, 4.65, 18.013], [7.059, -0.486, 16.153], [8.59, 4.986, 16.186], [5.179, 5.153, 13.13], [6.145, 5.343, 18.21], [0.515, 2.236, 15.459], [9.094, 8.836, 14.61], [5.037, 6.923, 18.598], [9.139, 6.74, 16.476], [6.683, 7.304, 15.044], [5.032, 1.323, 12.299], [6.504, 3.331, 19.639], [0.652, 3.657, 14.171], [1.186, 3.474, 19.801]]}, "run_times": ["melt and quench of 2 cells with the learned potential PET-MAD, 64 runs (170 atoms): 2,412 to 5,219 s each on 4 vCPUs (AMD EPYC, Intel Xeon).", "r²SCAN relaxation, 128 runs (170 atoms): 120 to 754 s each on 16 vCPUs (AMD EPYC, Intel Xeon).", "HSE06 single point, 4 runs (170 atoms): 473 to 785 s each on 16 vCPUs (AMD EPYC, Intel Xeon)."]}